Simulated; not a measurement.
{"step": "CH2NC(CH3)NC* + O* → CHNC(CH3)NC* + OH*", "face": "Ir(111)", "about": "Part of a network of reactions for the thermal atomic layer deposition of Ir on itself. The slab was cut from the crystal at rev-vdW-DF2's lattice (a = 3.859 Å), and is 11.1 Å thick, with its lowest 67% of atoms held. In rev-vdW-DF2's tests of this slab with Cl, CO and an adatom, a finer k-mesh than the energies' moved an energy of adsorption by up to 0.02 eV (1.0%), a wider cell (where the site was the same) by 0.05 eV (2.3%), and more held layers by 0.06 eV (2.9%), where the percentages are of those energies' mean size.", "method": "Plane-wave PAW DFT in our DFT code. rev-vdW-DF2 made the structures and vibrations, from starts that learned potentials proposed, and r²SCAN+rVV10, optB88-vdW and RPBE are single points on those structures. optB88-vdW is close kin to rev-vdW-DF2, so their agreement shows little, and RPBE has no dispersion, so it binds large fragments too weakly. A star marks what is adsorbed. Each fragment is alone in its cell on a clean face, where a film that grows is crowded and rough. Energies are electronic, with no zero-point energy unless they say so. The slab is Ir96, with its lowest 64 atoms held, in a cell of 1.03 nm² by 30 Å, with a dipole correction. Its k-mesh is 2×2 shifted for structures and 3×3 shifted for energies, which are extrapolated from a Gaussian smearing of 0.2 eV. Each energy had a search for lower electronic states. rev-vdW-DF2's also tested for a magnet, and the other methods have spin only where it found one. Wavenumbers are with the slab held still, so by the reduced mass the stretch of a bond to one of its atoms is too low, by up to about half where that atom is much the lighter. Reactants and products are each at their lowest found, and apart, from runs that aren't among those timed here. Atoms count as bonded within 1.22 times the sum of their covalent radii plus 0.1 Å, and hollows of different stacking aren't told apart.", "search": "The learned potential PET-MAD began 18 scans and 40 guesses with the bonds half made, and refined the lowest, which it also tried at 24 other places. Another learned potential climbed from 32 copies of the lowest tops. DFT tried 2 of the lowest paths, and a lower one may exist. Moves between sites and conformers are taken to be faster than the step. One calculator jumped between all these structures, which is the likely cause of any warning on its trajectory's energy.", "known_errors": ["Against 15 barriers of small molecules on Ru, Rh, Ir and NiAl, derived from measurements (three are those of functionals that match molecular beams, one of them RPBE), the mean absolute error was 0.41 eV (46% of the mean size) in rev-vdW-DF2, 0.50 (55%) in r²SCAN+rVV10, 0.35 (39%) in optB88-vdW and 0.16 (18%) in RPBE. On average rev-vdW-DF2 put the 7 from the gas 0.56 eV (77%) too low, the 5 splittings on the surface 0.29 eV (31%) too low and the 3 recombinations 0.28 eV (22%) too high. In rev-vdW-DF2, 29 differences between them of over 0.2 eV (0.87 on average) were 58% off, and 86% had the right sign. So rev-vdW-DF2 missed our pass mark (0.2 eV and 25%, with differences under 50% off and 85% right in sign). RPBE met it. Trends between faces are barely tested. No measured case had a halogen, a precursor or a large ligand, or was on Mo or a silicide.", "A random 162 steps were searched again on PET-MAD alone, about three times as hard and from another seed. In rev-vdW-DF2 its top was over 0.1 eV lower (about 14% of a typical barrier) in 24, and that much higher in 11. Only 10 of the lower ones were converged saddles that lead to the products, and those were at most 0.5 eV lower.", "As a test of the program alone, VASP made r²SCAN+rVV10 single points on the same structures for 1099 steps of smaller fragments without spin. Its barriers differed from our DFT code's by a mean 0.004 eV (0.6% of their mean size), and by at most 0.03."], "outcome": "The top is a saddle that was converged on DFT's forces, with a negative curvature along its mode. DFT relaxations from its two sides gave the structures before and after it. Those could stop at 0.05 eV/Å, so either may be a shelf and no true minimum.", "top_above_the_reactants_eV": {"rev-vdW-DF2": 0.99, "r²SCAN+rVV10": 1.08, "optB88-vdW": 1.05, "RPBE": 1.05, "range": "0.09 eV, 9% of their mean size (0.09 eV without RPBE)"}, "reaction_energy_eV": {"rev-vdW-DF2": 0.1, "r²SCAN+rVV10": 0.1, "optB88-vdW": 0.15, "RPBE": 0.09, "range": "0.06 eV, 55% of their mean size (0.05 eV without RPBE)", "signs": "agree"}, "rates": {"about": "By transition-state theory, at kT/h over the highest in free energy of the top and the two sides, with no tunnelling, diffusion or count of equivalent paths. Where two fragments meet, a constant is per site, and is to be multiplied by both coverages. The adsorbate's atoms vibrate harmonically on a rigid slab, with imaginary modes and those under 50 cm⁻¹ raised to that, which understates the entropy of what is loosely bound.", "°C": [200, 300, 400], "forward": {"rev-vdW-DF2_zero_point_change_to_the_top_eV": -0.15, "rev-vdW-DF2_prefactor_over_the_top_at_300_°C_per_s": "4.8e+12", "log10_rate_constant_per_s": {"rev-vdW-DF2": [3.6, 5.2, 6.4], "r²SCAN+rVV10": [2.7, 4.5, 5.7], "optB88-vdW": [3.0, 4.7, 5.9], "RPBE": [3.0, 4.7, 6.0], "range": [0.9, 0.7, 0.7], "range_without_RPBE": [0.9, 0.7, 0.7]}}, "backward": {"rev-vdW-DF2_zero_point_change_to_the_top_eV": -0.12, "rev-vdW-DF2_prefactor_over_the_top_at_300_°C_per_s": "2.6e+12", "log10_rate_constant_per_s": {"rev-vdW-DF2": [4.1, 5.6, 6.6], "r²SCAN+rVV10": [3.2, 4.8, 5.9], "optB88-vdW": [4.1, 5.5, 6.6], "RPBE": [3.5, 5.1, 6.2], "range": [0.9, 0.8, 0.7], "range_without_RPBE": [0.9, 0.8, 0.7]}}}, "in_rev-vdW-DF2": {"apart": {"CH2NC(CH3)NC*": "C to 3 Ir; N to 1 Ir; C to 1 Ir", "O*": "O to 3 Ir", "CHNC(CH3)NC*": "C to 3 Ir; N to 1 Ir; C to 2 Ir", "OH*": "O to 2 Ir"}, "along_the_path": {"before": {"eV_against_the_top_on_the_structures_mesh": -0.98, "parting_C9–H10_Å": 1.1, "forming_H10–O12_Å": 2.46, "bonded": "C to 3 Ir; N to 1 Ir; C to 1 Ir; O to 3 Ir"}, "top": {"eV_against_the_top_on_the_structures_mesh": 0.0, "parting_C9–H10_Å": 1.33, "forming_H10–O12_Å": 1.28, "bonded": "C to 3 Ir; N to 1 Ir; C to 1 Ir; O to 2 Ir"}, "after": {"eV_against_the_top_on_the_structures_mesh": -0.6, "parting_C9–H10_Å": 2.19, "forming_H10–O12_Å": 0.98, "bonded": "C to 3 Ir; N to 1 Ir; C to 1 Ir; O to 2 Ir"}}, "at_the_top": {"bonds_to_the_slab_Å": {"C1–Ir(s)": [2.0, 2.04, 2.12], "N8–Ir(s)": [2.03], "C9–Ir(s)": [2.07], "O12–Ir(s)": [2.07, 2.08]}, "own_bonds_Å": {"C1–N2": 1.34, "N2–C3": 1.32, "C3–C4": 1.49, "C3–N8": 1.37, "N8–C9": 1.38, "C9–H10": 1.33}, "bader_charge_e": -1.09, "bader_charges_e": {"C1": 0.16, "N2": -1.11, "C3": 0.99, "C4": 0.04, "N8": -1.07, "C9": 0.18, "O12": -0.81}, "work_function_eV": {"clean": 5.75, "with_it": 4.84}, "d_band_centre_of_the_bonded_atoms_when_clean_eV": -2.13, "largest_move_of_a_slab_atom_Å": 0.16, "wavenumbers_cm-1": "1417i 66 135 169 214 240 280 286 339 344 443 485 497 513 572 594 654 688 812 865 979 1011 1115 1158 1195 1229 1302 1327 1358 1414 1427 1471 2946 2976 3006 3069", "structure_Å": "C1 0.00 0.00 1.35; N2 -0.14 0.18 2.66; C3 -0.43 1.42 3.03; C4 -0.77 1.78 4.43; H5 -1.85 1.94 4.53; H6 -0.27 2.71 4.73; H7 -0.47 0.96 5.10; N8 -0.47 2.36 2.03; C9 -1.05 3.61 2.05; H10 -0.10 4.56 2.02; H11 -1.74 3.81 2.88; O12 0.84 5.31 1.60; Ir(s) -1.43 -0.69 0.07; Ir(s) 1.39 -0.70 0.09; Ir(s) -0.04 1.75 0.15; Ir(s) -1.47 4.06 0.07; Ir(s) -0.03 6.41 0.08; Ir(s) 1.39 4.09 0.02"}}, "run_times": ["a search for a fragment's poses with the learned potential PET-MAD (107 atoms): 674 s on 16 vCPUs (AMD EPYC).", "a search for a step's saddles with the learned potential PET-MAD (108 atoms): 2,195 s on 16 vCPUs (AMD EPYC).", "rev-vdW-DF2 search for a saddle and its ends in our DFT code, with the learned potential PET-MAD choosing the steps (108 atoms): 3,527 s on 16 vCPUs (AMD EPYC).", "rev-vdW-DF2 relaxation of a slab in our DFT code (96 atoms): 58 s on 16 vCPUs (AMD EPYC).", "rev-vdW-DF2 single point on a slab in our DFT code, with a search for lower electronic states, 3 runs (96 to 108 atoms): 37 to 774 s each on 16 vCPUs (AMD EPYC).", "r²SCAN+rVV10 single point on a slab in our DFT code, with a search for lower electronic states, 2 runs (96 to 108 atoms): 276 to 1,105 s each on 16 vCPUs (AMD EPYC, Intel Xeon).", "optB88-vdW single point on a slab in our DFT code, with a search for lower electronic states, 2 runs (96 to 108 atoms): 70 to 138 s each on 16 vCPUs (AMD EPYC, Intel Xeon).", "RPBE single point on a slab in our DFT code, with a search for lower electronic states, 2 runs (96 to 108 atoms): 52 to 221 s each on 16 vCPUs (AMD EPYC, Intel Xeon).", "searches for saddles and their ends with a learned potential, and not DFT (108 atoms): 15 s on one shared H100.", "rev-vdW-DF2 force constants of an adsorbate by finite differences in our DFT code, 2 runs (108 atoms): 1,190 to 1,486 s each on 16 vCPUs (AMD EPYC, Intel Xeon)."]}